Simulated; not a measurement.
{"formula": "MgHgSe2", "space_group": "P3m1", "property": "surface energy and band edges", "of": {"face": "(1 1 -2 0)", "termination": "MgHgSe2, with MgHgSe2 at 2.14 Å beneath it as cut"}, "method": {"name": "r²SCAN+rVV10 on a slab, with HSE06 for the band edges that are marked so", "program": "dft", "known_error": "In our tests on ten faces, ionisation energies were on average 0.4 eV off in HSE06 and 0.8 in r²SCAN, and up to 1.1 and 1.7 too low (MgO), and seven faces' affinities 0.3 and 0.4 eV off on average, and up to 0.9 and 1.2; the surface energy is untested."}, "notes": ["The cut breaks 3.9 Hg–Se (2.65 Å) and 3.9 Mg–Se (2.58 Å) bonds per nm², for the two new faces together.", "The slab is bare and stoichiometric. A learned potential (PET-OMat) chose its cut and starting positions, from which r²SCAN+rVV10 relaxed it, with its middle held. A reconstruction may have been missed.", "The values leave out spin–orbit coupling.", "The remaining notes are on the crystal's structure and ground state.", "Without spin–orbit coupling, a narrow gap in r²SCAN+rVV10 of a compound of Sb, Te, Hg or Tl can be too wide as well as too narrow."], "structure": {"cell": {"a": 4.279, "c": 6.94}, "sites": [["Mg", "1a", 0, 0, 0], ["Hg", "1b", "1/3", "2/3", 0.4892], ["Se", "1a", 0, 0, 0.6283], ["Se", "1b", "1/3", "2/3", 0.106]], "relaxed_in": "r²SCAN+rVV10", "starting_structure": "a calculated one from the Open Quantum Materials Database", "slab": {"atoms": 40, "thickness_A": 21.4, "surface_cell": {"a": 6.94, "b": 7.41, "gamma": 90.0}}}, "values": {"surface_energy_J_per_m2": 0.42, "ionisation_energy_eV": 5.7, "electron_affinity_eV": 5.03, "ionisation_energy_hse06_eV": 5.96, "electron_affinity_hse06_eV": 4.82, "gap_at_face_eV": 0.67, "tensile_surface_stress_averaged_over_directions_N_per_m": 0.4, "outer_atoms_move_out_from_slab_middle_A": {"Mg": -0.57, "Hg": -0.4, "Se": {"least": 0.03, "greatest": 0.31}}}, "ground_state": {"method": "r²SCAN+rVV10", "program": "dft", "energy_above_hull_meV_per_atom": 38, "magnetic_order": "none"}, "run_times": {"this_property": ["The learned potential PET-OMat, first guess at the structure, which DFT may not use (4 atoms): 9 s on 4 vCPUs (Intel Xeon).", "The learned potential PET-OMat, screening and relaxations of candidate slabs, 4 runs (at most 128 atoms): from 38 s (1 face) to 1.9 min (12 faces) on 16 vCPUs, summing to 4.5 min.", "r²SCAN+rVV10 single point, 16 runs: from 16 s (16 atoms, 35 k-points, cell with vacuum) to 5.8 min (56 atoms, 49 k-points, cell with vacuum) on 16 vCPUs (AMD EPYC), summing to 26 min.", "r²SCAN+rVV10 single point, 7 runs: from 13 s (4 atoms, 320 k-points) to 1.7 min (4 atoms, 1,820 k-points) on 4 vCPUs (AMD EPYC), summing to 4.2 min.", "r²SCAN+rVV10 relaxation in a fixed cell, 4 runs (cell with vacuum): from 24 s (16 atoms, 24 k-points, 6 steps) to 58 s (40 atoms, 12 k-points, 5 steps) on 16 vCPUs (AMD EPYC), summing to 2.7 min.", "r²SCAN+rVV10 single point with band energies, 2 runs (cell with vacuum): 44 s (24 atoms, 35 k-points, bands at 26 k-points) and 81 s (40 atoms, 20 k-points, bands at 20 k-points) on 16 vCPUs (AMD EPYC).", "r²SCAN+rVV10 single point with band energies, 2 runs (4 atoms, bands at 1 k-point): 9 s (196 k-points) and 9 s (240 k-points) on 4 vCPUs (AMD EPYC).", "HSE06 single point (4 atoms, 196 k-points): 11 s on 16 vCPUs (AMD EPYC).", "HSE06 single point, 2 runs (cell with vacuum): 48 s (16 atoms, 12 k-points) and 2.1 min (28 atoms, 9 k-points) on 16 vCPUs (AMD EPYC).", "Together these used 11 vCPU-hours.", "These runs were for 6 cuts of its faces together."]}}